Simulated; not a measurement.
{"property": "hyperfine couplings of a paramagnetic defect, as ESR and ENDOR would see them", "host": "4H-SiC", "formula": "SiC", "defect": "an interstitial O", "symbol": "O_i", "charge": 1, "spin_S": "1/2", "method": "Every coupling is calculated by DFT, and not measured, in the plane-wave PAW program VASP 6.6.1 (a patched build), with the tensors as in Szász, Hornos, Marsman and Gali (Phys. Rev. B 88, 075202). Each is under its method's name: the screened hybrid HSE06; DD-PBE0, an unscreened hybrid with a share of 1/ε∞ = 0.151 of exact exchange (with ε∞ from r²SCAN in our DFT code); the meta-GGA r²SCAN; or the GGA PBEsol. With less exact exchange a trapped carrier tends to spread further. The cell has 160 sites, on r²SCAN's lattice from our DFT code, with the Γ point alone, a cutoff of 400 eV and the PAW files C, O and Si_GW. The starting structure and the spin came from an earlier search over sites, shapes and spins, in r²SCAN and HSE06 in our DFT code. HSE06 relaxed it at that spin, aiming at forces under 0.05 eV/Å. Each method was then made self-consistent at that one structure and spin, from HSE06's orbitals. To show the one k-point's error, which is probably smaller in the hybrids, PBEsol was also run on a 2×2×2 Monkhorst–Pack mesh. The contact term includes VASP's perturbative term for the core's polarisation at C and O, which VASP finds with a GGA's potential in every method. It leaves out the frozen core's polarisation at Si. The calculation is scalar-relativistic, with no spin–orbit coupling, and so has no g shift and no orbital term. It has no vibrations either. Nuclear spins, moments and abundances are from EasySpin's table, after Stone (IAEA INDC(NDS)-0658 and 0650).", "lab_check": "For nuclei other than transition-metal guests' own, the method passed its check against 73 measured couplings of 45 centres: HSE06's median error in a coupling's size was 7%, with 65 within 30%. DD-PBE0's was 7%, r²SCAN's 10% and PBEsol's 19%. HSE06's median error in 16 measured quadrupole couplings' sizes was 8%, and 58 of 71 centres had the point group of their source's model. Signs weren't checked, and many of the measured values were read from abstracts or from others' tables. Another 8 measured centres have no finished calculation.", "known_error": "In tests in HSE06 on a few centres, the largest coupling of the atom with the most spin changed by up to 7% in a cell twice as large (5 centres, in SiC, AlN, Si₃N₄ and HfO₂), by up to 3% with a higher cutoff and finer grids (9 centres), and by under 1% when relaxed further (10). In the first two of those tests, weaker couplings changed by up to 11% and 6%. All of those were at the Γ point. For five more centres in smaller cells of InGaZnO₄, In₂O₃ and ZnO, three of them at a mean-value point, the higher cutoff and finer grids changed none by over 4%. In narrower gaps the spin reaches further, and the errors are larger: for Se⁺ in Si, in PBEsol, 512 sites on a mesh changed the nearest Si's coupling by about 20%, and a weaker one by over a factor of two. Each PAW file was tested on a few small radicals or free ions, against all-electron X2C in PySCF in the same functional, with the coupling's operator by our own code. Each isotope below has VASP's error in a for the worst test with s-like spin, and for the worst with pure p or d spin, whose a comes from polarisation alone, where there was such a test. Those errors are percentages of the all-electron HSE06 value, and a positive one lies on the side away from zero. With p or d spin, much of r²SCAN's and PBEsol's difference from HSE06 in a is this error in the core's treatment, so b and the atoms' spins compare the functionals more fairly. The field gradients weren't tested in that way. Quadrupole couplings of B, Zn, Ga, Ge and In may be somewhat off. Searching 61 defects again, with three times the random moves, found a lower state at 7 of their 183 stable charges (4%).", "definitions": "Couplings are for H = S·A·I, with the state's whole spin S, and include the sign of the isotope's magnetic moment. The isotropic part a is the contact term. The axial part b is half of the dipolar principal value of largest size, so an axial tensor has a + 2b along its axis and a − b across it. At g = 2, 28.0 MHz splits a line by 1 mT. Vzz is the electric field gradient's principal value of largest size, and η is |Vxx − Vyy|/|Vzz|. In the methods other than HSE06, b and Vzz are from the principal values whose axes lie nearest to HSE06's. An atom's spin is the net spin, in electrons, of all the space that is nearer to it than to any other atom, so a vacancy's is shared among its neighbours. The parts by angular momentum are those within its PAW sphere, which misses much of a diffuse orbital and can take in some of a neighbour's. Places are in Å from the defect's middle. They and the axes are in the Cartesian frame of the primitive cell below. A small v is a vacancy.", "structure_in_HSE06": {"in_words": "One O lies 0.80 Å from a 4-fold site of C, with 1 C at 1.39 Å and 2 Si at 1.76 Å. Of the host's other atoms, these have drawn apart: Si–C from 1.88 to 2.55 Å and Si–C from 1.88 to 2.53 Å.", "atoms_as_element_x_y_z_spin": ["O 0.00 0.00 0.00 0.05", "C 0.99 -0.57 -0.78 0.70", "Si 0.48 1.66 0.32 0.01", "Si -1.20 -1.24 0.32 0.01", "C -1.01 2.39 -0.43 0.00"]}, "spin_on_all_atoms_by_element": {"HSE06": {"C": 0.87, "O": 0.05, "Si": 0.07}, "DD-PBE0": {"C": 0.86, "O": 0.05, "Si": 0.08}, "r²SCAN": {"C": 0.88, "O": 0.05, "Si": 0.07}, "PBEsol": {"C": 0.84, "O": 0.05, "Si": 0.11}, "PBEsol on the mesh": {"C": 0.84, "O": 0.06, "Si": 0.1}}, "isotopes": {"¹⁷O": {"I": "5/2", "γ/2π_MHz/T": -5.774, "Q_barn": -0.0256, "natural_abundance_percent": 0.038, "tests_on_radicals": {"with s-like spin": {"all_electron_a_in_HSE06_MHz": -275, "VASP's_error_percent": {"HSE06": 3, "r²SCAN": 15, "PBEsol": 6}}, "with pure p spin": {"all_electron_a_in_HSE06_MHz": -58.8, "VASP's_error_percent": {"HSE06": 5, "r²SCAN": 69, "PBEsol": 19}}, "VASP's_error_in_b_in_HSE06_percent": 2}}, "¹³C": {"I": "1/2", "γ/2π_MHz/T": 10.708, "natural_abundance_percent": 1.07, "tests_on_radicals": {"with s-like spin": {"all_electron_a_in_HSE06_MHz": 288, "VASP's_error_percent": {"HSE06": 1, "r²SCAN": 9, "PBEsol": 5}}, "with pure p spin": {"all_electron_a_in_HSE06_MHz": 83.2, "VASP's_error_percent": {"HSE06": 5, "r²SCAN": 40, "PBEsol": 19}}, "VASP's_error_in_b_in_HSE06_percent": 3}}, "²⁹Si": {"I": "1/2", "γ/2π_MHz/T": -8.465, "natural_abundance_percent": 4.6832, "tests_on_radicals": {"with s-like spin": {"all_electron_a_in_HSE06_MHz": -416, "VASP's_error_percent": {"HSE06": 1, "r²SCAN": -5, "PBEsol": 2}}, "with pure p spin": {"all_electron_a_in_HSE06_MHz": -145, "VASP's_error_percent": {"HSE06": 3, "r²SCAN": -15, "PBEsol": 8}}, "VASP's_error_in_b_in_HSE06_percent": -1}}}, "about_the_shells": "No symmetry was imposed on the runs. The approximate point group has those of the crystal's operations that keep the nearby atoms within 0.07 Å (0.2 Å in a flexible network, if its bonds match), and the main spins and their couplings within 15%, in HSE06 or on a mesh if one was run. Spins and tensors are averaged over it, since the supercell and its k-point often have less symmetry than the defect. Where they split like nuclei by more than that, the group found is too low. A shell is the nuclei of one element that lie about as far from the defect's middle and whose principal values match within about 5% of the largest, by symmetry or by chance. Its values are their mean, and its place, neighbours and axis are those of one of them. Only the defect's own atoms, those with the most spin and the most strongly coupled are given, and none that lies nearly as close to the defect's image in the next cell. The values are for one frozen structure, whose spin can be gathered on fewer atoms than ESR finds. A real centre that hops or tunnels between like distortions shows their average, and one on another of the host's sites may differ.", "approximate_point_group": "Cs", "shells": [{"nucleus": "¹⁷O", "count": 1, "role": "the defect's own", "place_Å": "0.00 0.00 0.00", "from_the_nearest_atom_with_the_most_spin_Å": 1.39, "neighbours": "1 C at 1.39 Å and 2 Si at 1.76 Å", "spin_on_each_atom": {"HSE06": 0.054, "DD-PBE0": 0.054, "r²SCAN": 0.054, "PBEsol": 0.052, "PBEsol on the mesh": 0.055}, "spin_in_its_sphere_in_HSE06": {"p": 0.032}, "isotropic_a_MHz": {"HSE06": -3.44, "DD-PBE0": -2.65, "r²SCAN": -14.1, "PBEsol": 0.12, "PBEsol on the mesh": -0.32}, "core's_part_of_a_in_HSE06_MHz": 6.33, "axial_b_MHz": {"HSE06": -10.1, "DD-PBE0": -9.95, "r²SCAN": -9.6, "PBEsol": -9.47, "PBEsol on the mesh": -10.0}, "principal_values_in_HSE06_MHz": [-23.7, 7.18, 6.17], "axis_of_b_in_HSE06": "0.50 0.87 0.00", "quadrupole_coupling_eQVzz/h_MHz": {"HSE06": 9.99, "DD-PBE0": 9.9, "r²SCAN": 9.87, "PBEsol": 9.52, "PBEsol on the mesh": 9.6}, "η_in_HSE06": 0.31}, {"nucleus": "¹³C", "count": 1, "role": "the one with the most spin in HSE06", "place_Å": "0.99 -0.57 -0.78", "neighbours": "1 O at 1.39 Å and 2 Si at 1.81 Å", "spin_on_each_atom": {"HSE06": 0.702, "DD-PBE0": 0.683, "r²SCAN": 0.698, "PBEsol": 0.624, "PBEsol on the mesh": 0.624}, "spin_in_its_sphere_in_HSE06": {"s": 0.023, "p": 0.374}, "isotropic_a_MHz": {"HSE06": 74.5, "DD-PBE0": 66.1, "r²SCAN": 130, "PBEsol": 52.7, "PBEsol on the mesh": 52.4}, "core's_part_of_a_in_HSE06_MHz": -80.3, "axial_b_MHz": {"HSE06": 70.0, "DD-PBE0": 68.6, "r²SCAN": 72.3, "PBEsol": 62.0, "PBEsol on the mesh": 62.0}, "principal_values_in_HSE06_MHz": [215, 6.21, 2.66], "axis_of_b_in_HSE06": "0.50 0.87 0.00"}, {"nucleus": "²⁹Si", "count": 2, "place_Å": "0.66 -0.38 -2.55", "from_the_nearest_atom_with_the_most_spin_Å": 1.81, "neighbours": "4 C at 1.81 to 1.87 Å", "spin_on_each_atom": {"HSE06": 0.007, "DD-PBE0": 0.008, "r²SCAN": 0.003, "PBEsol": 0.012, "PBEsol on the mesh": 0.012}, "spin_in_its_sphere_in_HSE06": {"s": -0.004, "p": -0.012, "d": 0.012}, "isotropic_a_MHz": {"HSE06": 34.0, "DD-PBE0": 31.0, "r²SCAN": 35.4, "PBEsol": 25.0, "PBEsol on the mesh": 25.0}, "axial_b_MHz": {"HSE06": 1.3, "DD-PBE0": 1.18, "r²SCAN": 1.51, "PBEsol": 1.02, "PBEsol on the mesh": 1.05}, "principal_values_in_HSE06_MHz": [36.6, 33.2, 32.3], "axis_of_b_in_HSE06": "-0.14 0.08 0.99"}, {"nucleus": "¹³C", "count": 2, "place_Å": "2.18 -3.06 -0.46", "from_the_nearest_atom_with_the_most_spin_Å": 2.78, "neighbours": "4 Si at 1.85 to 1.90 Å", "spin_on_each_atom": {"HSE06": 0.03, "DD-PBE0": 0.032, "r²SCAN": 0.032, "PBEsol": 0.037, "PBEsol on the mesh": 0.037}, "spin_in_its_sphere_in_HSE06": {"s": 0.003, "p": 0.017}, "isotropic_a_MHz": {"HSE06": 19.1, "DD-PBE0": 18.7, "r²SCAN": 20.6, "PBEsol": 18.2, "PBEsol on the mesh": 18.2}, "core's_part_of_a_in_HSE06_MHz": -3.01, "axial_b_MHz": {"HSE06": 3.44, "DD-PBE0": 3.59, "r²SCAN": 3.66, "PBEsol": 3.94, "PBEsol on the mesh": 4.02}, "principal_values_in_HSE06_MHz": [26.0, 15.7, 15.7], "axis_of_b_in_HSE06": "-0.33 0.94 -0.06"}, {"nucleus": "²⁹Si", "count": 2, "place_Å": "-1.20 -1.24 0.32", "from_the_nearest_atom_with_the_most_spin_Å": 2.55, "neighbours": "1 O at 1.76 Å and 3 C at 1.83 to 1.86 Å", "spin_on_each_atom": {"HSE06": 0.008, "DD-PBE0": 0.008, "r²SCAN": 0.007, "PBEsol": 0.01, "PBEsol on the mesh": 0.01}, "spin_in_its_sphere_in_HSE06": {"s": 0.003, "p": 0.002, "d": 0.004}, "isotropic_a_MHz": {"HSE06": -22.5, "DD-PBE0": -23.4, "r²SCAN": -24.7, "PBEsol": -25.9, "PBEsol on the mesh": -23.3}, "axial_b_MHz": {"HSE06": -1.75, "DD-PBE0": -1.78, "r²SCAN": -1.72, "PBEsol": -1.81, "PBEsol on the mesh": -1.77}, "principal_values_in_HSE06_MHz": [-26.0, -20.9, -20.6], "axis_of_b_in_HSE06": "0.79 0.49 -0.37"}, {"nucleus": "¹³C", "count": 2, "place_Å": "-0.96 -1.22 -2.99", "from_the_nearest_atom_with_the_most_spin_Å": 3.01, "neighbours": "4 Si at 1.87 to 1.90 Å", "spin_on_each_atom": {"HSE06": 0.023, "DD-PBE0": 0.024, "r²SCAN": 0.025, "PBEsol": 0.027, "PBEsol on the mesh": 0.027}, "spin_in_its_sphere_in_HSE06": {"s": 0.003, "p": 0.013}, "isotropic_a_MHz": {"HSE06": 15.6, "DD-PBE0": 15.6, "r²SCAN": 17.1, "PBEsol": 16.1, "PBEsol on the mesh": 16.6}, "core's_part_of_a_in_HSE06_MHz": -2.32, "axial_b_MHz": {"HSE06": 2.72, "DD-PBE0": 2.81, "r²SCAN": 2.91, "PBEsol": 3.03, "PBEsol on the mesh": 3.01}, "principal_values_in_HSE06_MHz": [21.0, 13.0, 12.7], "axis_of_b_in_HSE06": "0.74 0.30 0.60"}, {"nucleus": "²⁹Si", "count": 2, "place_Å": "3.70 -3.92 0.18", "from_the_nearest_atom_with_the_most_spin_Å": 4.41, "neighbours": "4 C at 1.86 to 1.89 Å", "spin_on_each_atom": {"HSE06": 0.007, "DD-PBE0": 0.008, "r²SCAN": 0.008, "PBEsol": 0.009, "PBEsol on the mesh": 0.008}, "spin_in_its_sphere_in_HSE06": {"s": 0.002, "p": 0.004, "d": 0.001}, "isotropic_a_MHz": {"DD-PBE0": -12.1, "r²SCAN": -13.0, "PBEsol": -13.9, "PBEsol on the mesh": -11.0}, "axial_b_MHz": {"HSE06": -1.44, "DD-PBE0": -1.51, "r²SCAN": -1.56, "PBEsol": -1.66, "PBEsol on the mesh": -1.67}, "principal_values_in_HSE06_MHz": [-14.4, -10.1, -9.97], "axis_of_b_in_HSE06": "0.81 -0.42 0.41"}, {"nucleus": "¹³C", "count": 2, "place_Å": "-0.94 -2.93 -0.42", "from_the_nearest_atom_with_the_most_spin_Å": 3.07, "neighbours": "4 Si at 1.86 to 1.93 Å", "spin_on_each_atom": {"HSE06": 0.015, "DD-PBE0": 0.016, "r²SCAN": 0.016, "PBEsol": 0.018, "PBEsol on the mesh": 0.017}, "spin_in_its_sphere_in_HSE06": {"s": 0.001, "p": 0.007}, "isotropic_a_MHz": {"HSE06": 7.15, "DD-PBE0": 6.89, "r²SCAN": 8.66, "PBEsol": 6.33, "PBEsol on the mesh": 6.99}, "core's_part_of_a_in_HSE06_MHz": -1.32, "axial_b_MHz": {"HSE06": 1.83, "DD-PBE0": 1.86, "r²SCAN": 1.99, "PBEsol": 1.99, "PBEsol on the mesh": 1.93}, "principal_values_in_HSE06_MHz": [10.8, 5.38, 5.27], "axis_of_b_in_HSE06": "0.51 0.86 -0.04"}], "agreement_between_methods": {"about": "Each is against HSE06. The overlap is 1 − Σ|s − s′|/Σ(|s| + |s′|) over all atoms, and is 1 where their spins are the same. The counts and the mean are over the shells above that have a principal value of 5 MHz or more in HSE06, and the mean is of the changes' sizes, in the principal value whose axis lies nearest to that of HSE06's largest.", "DD-PBE0": {"overlap_of_the_atoms'_spins": 0.98, "shells_with_the_same_sign_of_a": "8 of 8", "same_strongest_shell": true, "mean_change_in_the_largest_principal_value_percent": 4}, "r²SCAN": {"overlap_of_the_atoms'_spins": 0.98, "shells_with_the_same_sign_of_a": "8 of 8", "same_strongest_shell": true, "mean_change_in_the_largest_principal_value_percent": 16}, "PBEsol": {"overlap_of_the_atoms'_spins": 0.92, "shells_with_the_same_sign_of_a": "7 of 8", "same_strongest_shell": true, "mean_change_in_the_largest_principal_value_percent": 14}}, "host_crystal": {"space_group": "P6_3mc", "primitive_cell_Å": ["3.0779 0.0000 0.0000", "-1.5390 2.6655 0.0000", "0.0000 0.0000 10.0772"], "supercell_matrix": [[0, 4, 0], [2, -1, -1], [-5, -2, 0]], "nearest_image_Å": 12.3}, "run_times": ["a rough start in PBEsol or PBEsol+U, an HSE06 relaxation, and the couplings in HSE06 and then in the three other methods, and in PBEsol on a mesh, in VASP (161 atoms): 3,134 s on 16 vCPUs (Intel Xeon)."]}